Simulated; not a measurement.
{"material": "amorphous Dy₀.₈Al₀.₂O₁.₀₉N₀.₂₇ on InGaAs₂", "family": "amorphous insulators on silicon, germanium and other cubic channels", "design": {"channel": "InGaAs2", "host": "Dy", "guest": "Al", "share": 0.2, "nitrogen": 0.2}, "what": "one cell of amorphous Dy₀.₈Al₀.₂O₁.₀₉N₀.₂₇", "formula": "Al9Dy35N12O48", "method": "Quenched from the melt with the learned potential PET-MAD, which also gave the vibrations, and relaxed with its cell in r²SCAN (our DFT code). The gap with vibrations is from one snapshot, so its difference from the gap at rest is noisy. A gap is at Γ. It passes over one filled level for every 20 anions, and up to as many empty ones that are spread over fewer than ten atoms. The optical permittivity is from r²SCAN in VASP.", "check_against_measurements": {"summary": "This method failed its check, against internal photoemission from one group on 12 channels and photoemission from seven groups on silicon. Between channels, a change in the insulator's conduction edge over the channel's valence edge was 0.68 eV off (root mean square), where 0.5 was allowed and predicting no change gives 0.70. A change of insulator was 0.69 eV off for electrons, against 0.64, and 0.87 for holes, against 0.92. Without silica, both were about twice as far off as predicting no change. Against internal photoemission, the conduction edges of insulators other than silica lay 0.5 eV too low on silicon, on average, and 0.5 eV too high on germanium. Barriers for holes were 0.7 eV too high on average, and Al₂O₃'s and HfO₂'s on silicon 0.9 to 2.3 eV too high. Nine of the alloy channels weren't compared, SiGe among them. The channel's gap, which the barrier for electrons subtracts, is unchecked, as are the density, the permittivity and the bonds.", "properties": {}}, "known_limit": "Where our DFT code holds a lanthanide's 4f shell in the core, it uses pslibrary's PAW files with an added f projector. That projector was set by agreement with VASP, so a repeat in VASP isn't wholly independent.", "caveats": ["The learned potential treated Dy as Y. DFT has Dy with its 4f shell in the core, so the edges leave out any 4f levels.", "By our own rule, a cell is partly crystallised if its cations' strongest Bragg peak is over half a perfect crystal's. Glassy ones have 0.15 to 0.4 of it, and some lie between.", "The hybrid's gaps of these glasses can miss those of real films by about 2 eV either way. Silica's is 9.9 eV against a measured 8.9 (Afanas'ev and Stesmans, 2000)."], "quench_ps": 13.8, "partly_crystallised": false, "density_g_cm3": 7.373, "optical_permittivity_zz": 4.02, "gap_ev": {"r2scan": 2.786, "hse06": 3.579, "dielectric_dependent_pbe0": 4.292, "dielectric_dependent_pbe0_with_vibrations": 4.06}, "cations": {"Al": {"anions_around": 4.111, "median_bond_angstrom": 1.809}, "Dy": {"anions_around": 6.143, "median_bond_angstrom": 2.312}}, "largest_force_left_ev_angstrom": 0.043, "structure_from_learned_potential": {"lattice_angstrom": [[11.642, 0.0, 0.0], [0.0, 11.642, 0.0], [0.0, 0.0, 11.642]], "sites_fractional": [["O", 0.1863, 0.3122, 0.4889], ["Dy", 0.1458, 0.1564, 0.1637], ["Dy", 0.4322, 0.9288, 0.5713], ["Dy", 0.6136, 0.9876, 0.1366], ["O", 0.6463, 0.4084, 0.7745], ["O", 0.0249, 0.2448, 0.7177], ["Dy", 0.1791, 0.1995, 0.8563], ["Dy", 0.4434, 0.2161, 0.1198], ["Al", 0.9828, 0.5251, 0.5837], ["Dy", 0.0622, 0.9501, 0.8983], ["O", 0.5368, 0.0636, 0.98], ["N", 0.9762, 0.6839, 0.577], ["Dy", 0.8438, 0.308, 0.7018], ["Dy", 0.2715, 0.4005, 0.662], ["O", 0.2569, 0.2002, 0.6774], ["O", 0.3109, 0.1736, 0.2752], ["O", 0.6272, 0.5517, 0.5373], ["O", 0.7163, 0.2851, 0.5575], ["Dy", 0.109, 0.1508, 0.5639], ["O", 0.6843, 0.6736, 0.7931], ["Dy", 0.6003, 0.1572, 0.4114], ["Al", 0.2298, 0.9006, 0.7119], ["O", 0.3937, 0.386, 0.1893], ["O", 0.6151, 0.5502, 0.9947], ["N", 0.3827, 0.8014, 0.9779], ["Dy", 0.3705, 0.7896, 0.1707], ["O", 0.4473, 0.2285, 0.5268], ["Dy", 0.5178, 0.5333, 0.1598], ["O", 0.456, 0.0117, 0.4077], ["Dy", 0.5845, 0.185, 0.8499], ["N", 0.3993, 0.5011, 0.5338], ["O", 0.8809, 0.4983, 0.6985], ["Dy", 0.9768, 0.6935, 0.3848], ["N", 0.9326, 0.4669, 0.4457], ["Dy", 0.559, 0.3772, 0.6046], ["N", 0.7833, 0.8473, 0.6478], ["O", 0.043, 0.1596, 0.3366], ["Dy", 0.8826, 0.0578, 0.3653], ["O", 0.7189, 0.8591, 0.991], ["Dy", 0.9846, 0.876, 0.6099], ["N", 0.2315, 0.0077, 0.8257], ["Dy", 0.4773, 0.6519, 0.6417], ["Dy", 0.7847, 0.0396, 0.6652], ["O", 0.415, 0.6055, 0.3172], ["Dy", 0.04, 0.4775, 0.8427], ["O", 0.3806, 0.5491, 0.0134], ["Al", 0.3588, 0.0299, 0.2957], ["O", 0.9068, 0.63, 0.9134], ["O", 0.4464, 0.2986, 0.7489], ["Al", 0.7, 0.8579, 0.5117], ["O", 0.4109, 0.9794, 0.159], ["N", 0.1798, 0.7161, 0.4183], ["Dy", 0.8738, 0.1904, 0.9612], ["N", 0.765, 0.1674, 0.8069], ["O", 0.5706, 0.1396, 0.2319], ["O", 0.2414, 0.9344, 0.2994], ["O", 0.7061, 0.0066, 0.4769], ["O", 0.2857, 0.1618, 0.0227], ["O", 0.49, 0.0633, 0.7019], ["Dy", 0.2324, 0.472, 0.113], ["O", 0.8908, 0.372, 0.9023], ["O", 0.116, 0.8022, 0.7577], ["O", 0.2206, 0.6571, 0.1825], ["O", 0.78, 0.9059, 0.2248], ["O", 0.2059, 0.3834, 0.8499], ["Dy", 0.4802, 0.4428, 0.8883], ["Dy", 0.0633, 0.3562, 0.3513], ["Dy", 0.3684, 0.99, 0.9568], ["Dy", 0.0066, 0.6804, 0.0691], ["N", 0.1859, 0.9487, 0.5619], ["O", 0.2108, 0.4719, 0.3168], ["Al", 0.8361, 0.9224, 0.0821], ["Dy", 0.724, 0.7186, 0.2528], ["O", 0.8979, 0.6524, 0.2157], ["Al", 0.2587, 0.6152, 0.3291], ["O", 0.6456, 0.5475, 0.3028], ["Al", 0.5245, 0.5328, 0.4141], ["O", 0.0054, 0.8844, 0.4042], ["O", 0.0489, 0.1238, 0.985], ["O", 0.9244, 0.9604, 0.7821], ["Al", 0.4028, 0.1789, 0.6616], ["Dy", 0.7551, 0.393, 0.3955], ["O", 0.5507, 0.3743, 0.3961], ["Dy", 0.1859, 0.6834, 0.6042], ["N", 0.557, 0.7453, 0.1552], ["Dy", 0.2863, 0.6695, 0.8879], ["O", 0.1358, 0.5796, 0.9707], ["O", 0.7948, 0.0684, 0.0731], ["O", 0.1051, 0.3322, 0.1589], ["O", 0.3798, 0.5534, 0.771], ["Dy", 0.5706, 0.7384, 0.9681], ["O", 0.1172, 0.5109, 0.6604], ["O", 0.5423, 0.304, 0.9897], ["O", 0.5619, 0.8012, 0.5424], ["Dy", 0.3509, 0.3435, 0.3827], ["Dy", 0.7757, 0.653, 0.6108], ["Al", 0.1619, 0.879, 0.4153], ["N", 0.343, 0.7871, 0.6801], ["N", 0.96, 0.8523, 0.0217], ["O", 0.7723, 0.7491, 0.4313], ["Dy", 0.7587, 0.514, 0.8815], ["O", 0.932, 0.0671, 0.5524], ["O", 0.7821, 0.2172, 0.3433], ["Dy", 0.8304, 0.7996, 0.8498]]}, "structure_after_r2scan": {"lattice_angstrom": [[11.466, 0.16, -0.211], [0.16, 11.65, -0.081], [-0.211, -0.081, 11.584]], "sites_fractional": [["O", 0.1867, 0.3155, 0.4872], ["Dy", 0.1414, 0.156, 0.161], ["Dy", 0.433, 0.9258, 0.5707], ["Dy", 0.6096, 0.9792, 0.1445], ["O", 0.6443, 0.4184, 0.7752], ["O", 0.0266, 0.2498, 0.7099], ["Dy", 0.1718, 0.199, 0.8503], ["Dy", 0.4414, 0.2153, 0.1195], ["Al", 0.9856, 0.5246, 0.5819], ["Dy", 0.0659, 0.9477, 0.9014], ["O", 0.5348, 0.0551, 0.9827], ["N", 0.9812, 0.683, 0.5757], ["Dy", 0.8421, 0.3095, 0.7118], ["Dy", 0.2723, 0.3958, 0.6604], ["O", 0.259, 0.1981, 0.6751], ["O", 0.3081, 0.1762, 0.2745], ["O", 0.6328, 0.546, 0.5358], ["O", 0.7162, 0.2824, 0.5623], ["Dy", 0.1104, 0.1497, 0.5552], ["O", 0.6751, 0.6779, 0.7852], ["Dy", 0.6, 0.1599, 0.415], ["Al", 0.2369, 0.899, 0.7136], ["O", 0.3912, 0.3852, 0.1864], ["O", 0.6141, 0.5535, 0.9955], ["N", 0.3694, 0.8005, 0.9836], ["Dy", 0.3636, 0.7897, 0.1746], ["O", 0.4448, 0.2348, 0.5263], ["Dy", 0.516, 0.528, 0.1582], ["O", 0.4569, 0.0157, 0.4113], ["Dy", 0.5841, 0.1734, 0.8545], ["N", 0.3968, 0.5087, 0.5324], ["O", 0.8831, 0.4996, 0.6948], ["Dy", 0.9805, 0.6926, 0.384], ["N", 0.9324, 0.4706, 0.4416], ["Dy", 0.5579, 0.3788, 0.606], ["N", 0.7849, 0.8504, 0.6473], ["O", 0.043, 0.1593, 0.338], ["Dy", 0.8817, 0.0544, 0.3628], ["O", 0.715, 0.8586, 0.9939], ["Dy", 0.9911, 0.8724, 0.6116], ["N", 0.2301, 0.0114, 0.8226], ["Dy", 0.4929, 0.6533, 0.6545], ["Dy", 0.7904, 0.0436, 0.6629], ["O", 0.4131, 0.606, 0.3104], ["Dy", 0.0403, 0.4781, 0.8386], ["O", 0.3773, 0.5472, 0.0137], ["Al", 0.3562, 0.0318, 0.2978], ["O", 0.9056, 0.6391, 0.9092], ["O", 0.4514, 0.2954, 0.7494], ["Al", 0.7004, 0.8594, 0.5083], ["O", 0.4068, 0.9788, 0.162], ["N", 0.1844, 0.7173, 0.4185], ["Dy", 0.8678, 0.1972, 0.9773], ["N", 0.7682, 0.1665, 0.8157], ["O", 0.5685, 0.136, 0.2353], ["O", 0.2411, 0.9341, 0.3005], ["O", 0.7085, 0.0063, 0.4725], ["O", 0.2799, 0.1605, 0.0246], ["O", 0.4984, 0.0621, 0.6959], ["Dy", 0.2272, 0.4696, 0.1076], ["O", 0.892, 0.3766, 0.9026], ["O", 0.1283, 0.7983, 0.7591], ["O", 0.2088, 0.6575, 0.179], ["O", 0.7806, 0.9009, 0.2278], ["O", 0.2127, 0.3815, 0.8525], ["Dy", 0.4798, 0.4394, 0.8883], ["Dy", 0.0598, 0.3572, 0.3472], ["Dy", 0.3625, 0.9894, 0.9626], ["Dy", 0.0118, 0.684, 0.0718], ["N", 0.1934, 0.9469, 0.5618], ["O", 0.2055, 0.4734, 0.3111], ["Al", 0.8357, 0.9219, 0.0869], ["Dy", 0.7258, 0.7121, 0.2512], ["O", 0.9002, 0.6469, 0.2095], ["Al", 0.2556, 0.6148, 0.3248], ["O", 0.646, 0.5455, 0.304], ["Al", 0.5211, 0.535, 0.4151], ["O", 0.0052, 0.8834, 0.4026], ["O", 0.0434, 0.1242, 0.9802], ["O", 0.929, 0.9565, 0.7802], ["Al", 0.4065, 0.1784, 0.6577], ["Dy", 0.7525, 0.3947, 0.4022], ["O", 0.5468, 0.3756, 0.3949], ["Dy", 0.2026, 0.6759, 0.6017], ["N", 0.5539, 0.7506, 0.1565], ["Dy", 0.279, 0.6683, 0.8843], ["O", 0.1338, 0.5796, 0.9665], ["O", 0.7967, 0.0691, 0.0846], ["O", 0.0977, 0.3308, 0.1536], ["O", 0.3794, 0.5548, 0.769], ["Dy", 0.5626, 0.7404, 0.9709], ["O", 0.1214, 0.5111, 0.6629], ["O", 0.5452, 0.2989, 0.9927], ["O", 0.5653, 0.7969, 0.5387], ["Dy", 0.3488, 0.346, 0.3802], ["Dy", 0.7785, 0.6561, 0.6061], ["Al", 0.1634, 0.8786, 0.4152], ["N", 0.3555, 0.7879, 0.6854], ["N", 0.9633, 0.8574, 0.026], ["O", 0.7742, 0.7486, 0.4292], ["Dy", 0.7581, 0.5234, 0.8818], ["O", 0.9356, 0.0644, 0.551], ["O", 0.7794, 0.2189, 0.3472], ["Dy", 0.8245, 0.8059, 0.8484]]}, "run_times": ["r²SCAN and HSE06 on the channel's crystal in our DFT code (8 atoms): 279 s on 16 vCPUs (AMD EPYC).", "melt, quench and vibrations of the glass with PET-MAD, 6 runs (104 atoms): 2,412 to 2,528 s each on 4 vCPUs (AMD EPYC).", "r²SCAN relaxation of the glass in our DFT code, 6 runs (104 atoms): 136 to 326 s each on 16 vCPUs (AMD EPYC, Intel Xeon).", "levels of the glass in our DFT code, once with HSE06 and twice with dielectric-dependent PBE0, 6 runs (104 atoms): 237 to 625 s each on 16 vCPUs (AMD EPYC, Intel Xeon).", "melt and quench of the insulator on the channel with PET-MAD, 10 runs (241 atoms): 573 to 3,084 s each on 16 vCPUs (AMD EPYC, Intel Xeon).", "r²SCAN relaxation of the stack in our DFT code, 10 runs (241 atoms): 397 to 1,240 s each on 16 vCPUs (AMD EPYC, Intel Xeon)."]}